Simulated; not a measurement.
{"formula": "Ti6Si2B", "space_group": "P-62m", "property": "phonon spectrum", "method": {"name": "harmonic phonons by finite displacements in r²SCAN", "program": "The DFT code for the forces and phonopy 4.13 for the interpolation, with our own scripts for the force constants and sums", "known_error": "In our tests on crystals that r²SCAN makes metals without moments, the entropy at 298 K was typically 2% from the measured one and at worst 13% too low (13 crystals), the highest optical frequency at Γ, without any longitudinal shift, typically 4% and at worst 14% (14), and the zone's boundary wasn't tested."}, "notes": ["The force constants are from frozen waves at 6 distinct wavevectors, on a superlattice that is at least 13 Å across.", "The electrons are smeared by 0.15 eV, which weakens any anomaly that comes from the Fermi surface.", "The sums over the modes are given whether or not the crystal survives to each temperature, and leave out anharmonicity, thermal expansion and the electrons' part.", "The k-points can move a metal's low modes far: in our tests a denser mesh raised one by half in one metal, and made a large imaginary one real in another.", "An instability that the Fermi surface causes between the calculated wavevectors could be missed, as could a weak one to a uniform strain.", "The Debye temperature is that of a Debye spectrum with the same mean frequency, and can lie far from the usual one, which rests on the sound waves.", "The dispersion's lines are in the reciprocal axes of the conventional cell, and run from Γ up to the wave that doubles the primitive cell. A point with * is interpolated, which is least sure for the lowest branches, and can make a real mode imaginary."], "values": {"has_imaginary_modes": false, "highest_frequency_cm-1": 639, "optical_frequencies_at_gamma_cm-1": [198, 198, 212, 219, 219, 223, 226, 240, 240, 265, 265, 273, 277, 289, 289, 318, 333, 383, 383, 388, 388, 468, 468, 602], "frequencies_at_zone_boundary_cm-1": {"M": [130, 135, 136, 158, 199, 201, 202, 217, 218, 225, 228, 234, 239, 259, 274, 293, 297, 304, 310, 319, 365, 375, 392, 401, 464, 466, 602], "A": [134, 180, 180, 200, 211, 211, 229, 229, 241, 241, 252, 252, 269, 273, 273, 274, 293, 296, 316, 345, 345, 352, 372, 372, 452, 452, 638], "L": [145, 189, 191, 199, 211, 214, 220, 224, 236, 239, 241, 256, 260, 272, 278, 278, 294, 297, 336, 351, 351, 352, 360, 363, 454, 455, 639]}, "dispersion_cm-1": {"(ζ, 0, 0)": {"ζ = 0": [0, 0, 0, 198, 198, 212, 219, 219, 223, 226, 240, 240, 265, 265, 273, 277, 289, 289, 318, 333, 383, 383, 388, 388, 468, 468, 602], "ζ = 1/4*": [71, 74, 114, 183, 195, 199, 213, 218, 220, 232, 235, 242, 243, 266, 269, 292, 297, 298, 310, 328, 372, 374, 394, 397, 466, 467, 602], "ζ = 1/2": [130, 135, 136, 158, 199, 201, 202, 217, 218, 225, 228, 234, 239, 259, 274, 293, 297, 304, 310, 319, 365, 375, 392, 401, 464, 466, 602]}, "(ζ, ζ, 0)": {"ζ = 0": [0, 0, 0, 198, 198, 212, 219, 219, 223, 226, 240, 240, 265, 265, 273, 277, 289, 289, 318, 333, 383, 383, 388, 388, 468, 468, 602], "ζ = 1/3*": [140, 154, 154, 156, 178, 178, 212, 216, 216, 236, 236, 236, 236, 260, 278, 283, 295, 295, 314, 314, 370, 383, 383, 401, 465, 465, 602], "ζ = 1/2": [130, 135, 136, 158, 199, 201, 202, 217, 218, 225, 228, 234, 239, 259, 274, 293, 297, 304, 310, 319, 365, 375, 392, 401, 464, 466, 602]}, "(0, 0, ζ)": {"ζ = 0": [0, 0, 0, 198, 198, 212, 219, 219, 223, 226, 240, 240, 265, 265, 273, 277, 289, 289, 318, 333, 383, 383, 388, 388, 468, 468, 602], "ζ = 1/4": [130, 130, 171, 181, 184, 184, 197, 234, 234, 241, 241, 253, 253, 255, 259, 286, 286, 317, 332, 333, 365, 365, 384, 384, 460, 460, 622], "ζ = 1/2": [134, 180, 180, 200, 211, 211, 229, 229, 241, 241, 252, 252, 269, 273, 273, 274, 293, 296, 316, 345, 345, 352, 372, 372, 452, 452, 638]}}, "density_of_states": {"bin_width_cm-1": 40, "percent_of_modes": [0, 0, 2, 5, 13, 17, 19, 13, 8, 12, 0, 7, 0, 0, 0, 4]}, "mean_frequency_cm-1": 287, "mean_frequency_by_element_cm-1": {"Ti": 246, "Si": 311, "B": 484}, "debye_temperature_of_the_mean_frequency_K": 551, "widest_gap_cm-1": 134, "branch_groups": [{"branches": 24, "range_cm-1": [0, 401], "kinetic_energy_percent": {"Ti": 74, "Si": 25}}, {"branches": 2, "range_cm-1": [452, 468], "kinetic_energy_percent": {"B": 86, "Ti": 14}}, {"branches": 1, "range_cm-1": [602, 639], "kinetic_energy_percent": {"B": 95}}], "zero_point_energy_meV_per_atom": 53.4, "vibrational_free_energy_meV_per_atom": {"50 K": 53, "100 K": 52, "200 K": 44, "298 K": 27, "600 K": -65, "1000 K": -244}, "vibrational_entropy_J_per_K_mol_atoms": {"50 K": 0.5, "100 K": 3.6, "200 K": 12.8, "298 K": 20.6, "600 K": 36.5, "1000 K": 48.9}, "isochoric_heat_capacity_J_per_K_mol_atoms": {"50 K": 1.6, "100 K": 8.5, "200 K": 17.6, "298 K": 21.1, "600 K": 23.9, "1000 K": 24.5}, "isochoric_specific_heat_at_298_K_J_per_g_K": 0.535, "mean_on_site_force_constant_N_per_m": {"Ti": 185, "Si": 170, "B": 158}, "rms_displacement_along_one_axis_at_298_K_Å": {"Ti": 0.061, "Si": 0.066, "B": 0.076}, "rms_displacement_along_one_axis_at_0_K_Å": {"Ti": 0.04, "Si": 0.046, "B": 0.06}, "rms_displacement_by_axis_at_298_K_Å": {"Ti": {"c": 0.063, "perpendicular to c": 0.06}, "Si": {"c": 0.073, "perpendicular to c": 0.062}, "B": {"c": 0.064, "perpendicular to c": 0.081}}}, "structure": {"cell": {"a": 6.771, "c": 3.305}, "sites": [["Ti", "3f", 0.2386, 0, 0], ["Ti", "3g", 0.5998, 0, 0.5], ["Si", "2c", "1/3", "2/3", 0], ["B", "1b", 0, 0, 0.5]], "relaxed_in": "r²SCAN", "starting_structure": "a measured one from the Crystallography Open Database"}, "ground_state": {"method": "r²SCAN", "program": "dft", "energy_above_hull_meV_per_atom": 0, "magnetic_order": "none"}, "notes_on_the_results": {"notes": ["The zone's boundary is listed only where a wave doubles the cell. The softest mode there has 92% of its kinetic energy on Ti, and moves the atoms mostly along c."]}, "run_times": {"this_property": ["r²SCAN single point (9 atoms, 1,024 k-points): 24 s on 4 vCPUs (AMD EPYC).", "r²SCAN single point, 39 runs: from 34 s (9 atoms, 1,024 k-points) to 4.0 min (36 atoms, 256 k-points) on 16 vCPUs (AMD EPYC), summing to 62 min.", "phonopy, phonon spectrum and thermal properties from given force constants (9 atoms): 1 s on 4 vCPUs (Intel Xeon).", "phonopy, phonon density of states from given force constants (9 atoms): 1 s on 4 vCPUs (Intel Xeon).", "phonopy, phonon dispersion from given force constants (9 atoms): 1 s on 4 vCPUs (Intel Xeon).", "Together these used 17 vCPU-hours."]}}